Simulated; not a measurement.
{"formula": "BaTiV2O8", "space_group": "C2/m", "property": "spin–orbit splittings at the band edges", "method": {"name": "r²SCAN with spin–orbit coupling", "program": "dft", "known_error": "In our tests on 11 semiconductors with no atom heavier than tellurium, r²SCAN's split-off energies were typically 5% under the measured ones (in Carrier and Wei, arXiv:cond-mat/0403409), while its gaps are usually too narrow, and its spin splittings have had only one test against measurement (Sakano et al., arXiv:1205.3005)."}, "notes": ["The bands, and so the gap, were made self-consistent with spin–orbit coupling, with no atom moved.", "The crystal has an inversion, which with time reversal keeps every level twofold, so no band's spins are split.", "Coordinates of k are in the reciprocal axes of the conventional cell.", "The remaining notes are on the crystal's structure and ground state.", "In our tests on thirteen oxides of pentavalent V, the gap in r²SCAN was from 13% narrower than the measured one to 30% wider, and more often wider."], "values": {"r²SCAN_gap_without_the_coupling_eV": 2.77, "r²SCAN_gap_with_the_coupling_eV": 2.77, "valence_top_at": "near k = (0.22, 0, −0.39)", "conduction_bottom_at": "Γ", "valence_spin_splitting_meV": 0, "valence_spin_splitting_coefficient_α_eV_Å": 0, "conduction_spin_splitting_meV": 0, "conduction_spin_splitting_coefficient_α_eV_Å": 0}, "structure": {"cell": {"a": 8.729, "b": 5.576, "c": 7.579, "beta": 93.56}, "sites": [["Ba", "2a", 0, 0, 0], ["Ti", "2c", 0, 0, 0.5], ["V", "4i", 0.369, 0, 0.7093], ["O", "4i", 0.2172, 0, 0.5583], ["O", "4i", 0.3131, 0, 0.9141], ["O", "8j", 0.0224, 0.2419, 0.3158]], "relaxed_in": "r²SCAN", "starting_structure": "a guess, made by putting other elements into another crystal's structure, and relaxing or resizing it with learned potentials"}, "ground_state": {"method": "r²SCAN", "program": "dft", "energy_above_hull_meV_per_atom": 0, "magnetic_order": "none"}, "notes_on_the_results": {"notes": ["Without the coupling, neither edge is a threefold level that lies clear of the other bands, so no split-off energy is given."]}, "run_times": {"this_property": ["r²SCAN+SOC single point with band energies (12 atoms, 48 k-points, with a search for the band edges over many further k-points): 11 s on 16 vCPUs (AMD EPYC)."]}}